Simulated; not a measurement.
{"formula": "FeIrPd", "space_group": "P4/nmm", "property": "Mössbauer parameters", "of": {"nucleus": "193Ir"}, "method": {"name": "r²SCAN", "program": "dft", "known_error": "These runs use the DFT code's usual PAW data, as the ground state did."}, "notes": ["The hyperfine field rests on the calculated magnetic order, leaves out its orbital and dipolar parts, which can be as large, and isn't given as a value. It has hardly been tested at this nucleus, and may be several times off.", "Spin–orbit coupling is left out, which can move the gradients at and beside Ir. In our tests it moved some heavy elements' by next to nothing, and Bi's in Bi₂Se₃ by over half.", "The gradients are those of the magnetic state, whose order, uneven filling of the orbitals or slight distortion can give a site a gradient or an asymmetry that the structure's symmetry forbids.", "The remaining notes are on the crystal's structure and ground state.", "r²SCAN puts the magnetic metals Cr, Fe and Co too low in energy beside many of their compounds, so one that has been made can seem unstable, most of all where that element is among its competing phases.", "r²SCAN can give a metal moments that are too large, or that the real one lacks, and can choose the wrong order."], "caution": "The crystal's structure or ground state is in some doubt; see the notes after the results.", "values": {"sites": {"Ir": {"isomer_shift_mm_per_s": 0.26, "quadrupole_splitting_mm_per_s": 0.51, "Vzz_1e21_V_per_m2": 3.09, "asymmetry": 0.64, "Vzz_axis": "along c", "contact_hyperfine_field_T": null}}}, "structure": {"origin_choice": 2, "cell": {"a": 2.757, "c": 10.949}, "sites": [["Fe", "2c", 0.25, 0.25, 0.2444], ["Ir", "2c", 0.25, 0.25, 0.9115], ["Pd", "2c", 0.25, 0.25, 0.5934]], "relaxed_in": "r²SCAN", "starting_structure": "a calculated one from the Alexandria database"}, "ground_state": {"method": "r²SCAN", "program": "dft", "energy_above_hull_meV_per_atom": 61, "magnetic_order": "antiferromagnetic"}, "notes_on_the_results": {"notes": ["The parameters are for atoms at rest. Velocities are for the γ ray of 73 keV. The splitting has the sign of eQVzz, for the ground level's tabulated quadrupole moment Q of +751 mb (Stone, IAEA, INDC(NDS)-0833, 2021).", "At Ir, a coarser mesh of k-points changes the quadrupole splitting by 0.05 mm/s.", "At Ir the calculation gives a contact hyperfine field of size 15.2 T.", "By Löwdin's projections in the DFT code, Ir's d orbitals hold 7.99 electrons, and dxy + dx²−y² − (dxz + dyz)/2 − dz² is −0.05, with z along the axis of Vzz. These counts move charge from anions to cations, so they compare only between sites with like neighbours, and to about 0.03 electron. A positive imbalance makes Vzz more positive, but uneven p orbitals, which aren't counted, often outweigh it.", "The isomer shift is against Ir metal, from the density at the nucleus by a straight line that is fitted to the measured shifts of 7 sites. So few sites make the known error itself unsure, and five of them are complex ions, which we calculated in salts of our own choice.", "The remaining notes are on the crystal's structure and ground state.", "Against the structure on which the magnetic orders were first compared, the lowest one's relaxation strains the crystal by up to 2.4% and shifts atoms by up to 0.05 Å."]}, "run_times": {"this_property": ["r²SCAN single point with electric field gradients (12 atoms, 1,024 k-points, spin-polarised): 50 s on 16 vCPUs (Intel Xeon).", "r²SCAN single point with electric field gradients on a coarser k-mesh as a check (12 atoms, 486 k-points, spin-polarised): 82 s on 4 vCPUs (Intel Xeon).", "r²SCAN single point (12 atoms, 486 k-points, spin-polarised): 33 s on 16 vCPUs (AMD EPYC).", "Together these used 28 vCPU-minutes."]}}